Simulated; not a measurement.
{"formula": "Mg3RhAg2", "space_group": "P-3m1", "property": "optical response and colour of a metal", "method": {"name": "r²SCAN", "program": "dft", "known_error": "In our tests on 21 metals, its reflectance near 633 nm missed the measured one by 4 percentage points in the median, but by 19 to 28 in copper, TiN and AuAl₂, and in an earlier test by 38 in VN."}, "notes": ["The spectrum is that of independent particles, without local fields or spin–orbit coupling. The free electrons' damping isn't calculated, but taken as 0.1 eV. The transitions between bands are smeared by 0.1 eV, and their lifetimes, which would smooth peaks and dips, are left out.", "A reflectance is a flat surface's at normal incidence, and the colour is that of its mirror reflection in daylight. They and ε are means over polarisations. The film is free-standing and has that mean ε, and the sunlight is AM1.5G. The sphere is far smaller than the wavelength, and a value for a range is a mean over photon energy. The dip is the lowest clear local minimum from 390 to 750 nm, and its place is only rough.", "r²SCAN puts the filled d bands of Ag too high, so any transitions from them begin too low, in a true metal by some tenths of an eV.", "The lowest plasmon is taken as the first energy at which ε₁ rises through zero with an ε₂ under 2, or under 5 if that zero is sharp. The strongest peak of energy loss can lie far higher. Over 8 eV ε₁ often grazes zero, so the plasmon can be many eV wide, and another zero could have counted. Its energy hasn't been tested against measurement."], "caution": "The crystal's structure or ground state is in some doubt; see the notes after the results.", "structure": {"cell": {"a": 4.543, "c": 11.226}, "sites": [["Mg", "2c", 0, 0, 0.2415], ["Mg", "2d", "1/3", "2/3", 0.0823], ["Mg", "2d", "1/3", "2/3", 0.5915], ["Rh", "2d", "1/3", "2/3", 0.8368], ["Ag", "1a", 0, 0, 0], ["Ag", "1b", 0, 0, 0.5], ["Ag", "2d", "1/3", "2/3", 0.3268]], "relaxed_in": "r²SCAN", "starting_structure": "a calculated one from the Alexandria database"}, "values": {"unscreened_plasma_energy_of_free_electrons_eV": 5.9, "least_unscreened_plasma_energy_over_polarisations_eV": 5.35, "polarisation_of_plasmon_and_onset": "across c", "lowest_plasmon_eV": 10.16, "interband_onset_eV": null, "reflectance_percent": {"450 nm": 62, "550 nm": 59, "633 nm": 69, "650 nm": 71}, "permittivity_at_633_nm": {"ε1": -10, "ε2": 9.6}, "dip_in_reflectance": {"wavelength_nm": 530, "reflectance_percent": 58}, "interband_ε2": {"0.5 eV": 115, "0.75 eV": 60, "1 eV": 37, "1.25 eV": 18, "1.5 eV": 12, "2 eV": 9.3, "3 eV": 8.1, "5 eV": 3.3}, "plasmonic_quality_−ε1/ε2_at_633_nm": 1.0, "colour_CIELAB": {"L*": 82, "a*": 6, "b*": -1, "C*": 6}, "sunlight_absorbed_by_an_opaque_piece_percent": 25, "daylight_through_a_10_nm_film_percent": 34, "width_of_hyperbolic_range_eV": 0.0, "absorption_of_a_small_sphere_in_water_um2_per_um3": {"400 to 700 nm": 21, "700 to 1350 nm": 2.9}, "mean_interband_ε2_from_800_to_2500_nm": 42}, "ground_state": {"method": "r²SCAN", "program": "dft", "energy_above_hull_meV_per_atom": 17, "magnetic_order": "none"}, "notes_on_the_results": {"notes": ["The free electrons' plasma energy is 5.90 eV (6.2 across c and 5.4 along c). The plasmon is given for light polarised across c, where the crystal conducts best. That polarisation's ε₁ first rises through zero at 8.52 eV, but with an ε₂ of 2.3 that is too damped to count as a plasmon. With such a loss a zero counts only if its width is under a fifth of its energy, and this one's width is more than that energy. The lowest zero that is sharp, or has little loss, is the plasmon at 10.16 eV.", "Up to 8 eV, the mean ε₂ of the transitions between bands has a local peak of 12 at 2.4 eV. For light polarised across c, the ε₂ of the transitions between bands is already over 1 at 0.3 eV, the lowest energy that is looked at, so no onset is given. A clear window, in which it stays under 1 just above the plasmon, is looked for only where the plasmon lies under 5 eV.", "Between 0.5 and 5 eV, a small sphere of it in water absorbs with its most prominent peak at 4.48 eV, where its cross-section for each volume is 130 μm² per μm³ and ε is −2.2 + 2.9i. The sphere's plasmon needs ε₁ near −3.5 and a small ε₂.", "The remaining notes are on the crystal's structure and ground state.", "Another structure of this formula, one from Alexandria in space group P4/mmm, lies 15 meV per atom below the crystal."]}, "run_times": {"this_property": ["r²SCAN single point with independent-particle optics (12 atoms, 400 k-points, 157 bands, k·p interpolation between the k-points): 2.3 min on 4 vCPUs (Intel Xeon)."]}}